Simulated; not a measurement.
{"formula": "La5Ru2Ag", "space_group": "I4/mcm", "property": "orbital make-up of the electronic states", "method": {"name": "r²SCAN, with Löwdin's projections of the states", "program": "our DFT code", "known_error": "In our tests on 61 crystals, our DFT code and VASP agreed within 0.05 eV on a centre and 1 point on a share nine times in ten, but another choice of orbitals often changes a share by 10 to 60% of itself, and typically moves a centre by 0.1 eV, or by 0.3 for an early metal's d and 0.7 for a metal's p."}, "notes": ["Our DFT code projects the states on free atoms' orbitals, made orthogonal by Löwdin's method, and our own script averages over energy, so counts and shares are approximate.", "A shell's centre is the mean energy of the middle 80% of its filled states, over all its element's atoms, and its marks are the means around their 10% and 90% points. Its count includes its share of the bonds, so a formally empty shell has one too.", "Energies are from the Fermi level, and states are counted down to −12 eV, or −17 for La 5d. A shell may have gaps between its marks, so its centre is a mean and needn't be a level. Weight in a distant band can pull a mark far out, and the centre too.", "Densities of states are of both spins, and are converged to about 5%, except beside narrow peaks and in dips. Those at the Fermi level are averaged over about 0.1 eV, so beside a steep edge they take in its tail.", "The rest of the states lies in shells that aren't named, such as most elements' outer s, or in no orbital, as between the atoms. Most metals' empty p shells aren't projected on, so their neighbours' counts and shares take in part of that weight.", "The d shell of La is wide enough to take in part of the neighbours' states, so its weight in the filled states and at the Fermi level can be too high.", "The f shell of La is empty in the free atom, so its count is mixed in from other states, and its weight in the filled states and at the Fermi level depends much on the projection."], "structure": {"cell": {"a": 7.957, "c": 14.247}, "sites": [["La", "4c", 0, 0, 0], ["La", "16l", 0.1625, 0.6625, 0.1299], ["Ru", "8h", 0.3566, 0.8566, 0], ["Ag", "4a", 0, 0, 0.25]], "relaxed_in": "r²SCAN", "starting_structure": "a calculated one from the Alexandria database"}, "values": {"filled_shells": {"La 5d": {"electrons_per_atom": 2.2, "centre_eV": -1.83, "lower_mark_eV": -3.3, "upper_mark_eV": -0.3}, "La 4f": {"electrons_per_atom": 0.2, "centre_eV": -1.59, "lower_mark_eV": -2.8, "upper_mark_eV": -0.3}, "Ru 4d": {"electrons_per_atom": 7.4, "centre_eV": -2.06, "lower_mark_eV": -2.8, "upper_mark_eV": -1.3}, "Ag 4d": {"electrons_per_atom": 9.8, "centre_eV": -5.02, "lower_mark_eV": -5.1, "upper_mark_eV": -5.0}}, "states_at_the_fermi_level_per_eV_per_atom": 0.77, "mean_states_per_eV_per_atom_in_ranges_from_the_fermi_level": {"−1.5 to 0 eV": 0.72, "−0.3 to 0 eV": 0.67, "0 to 0.3 eV": 1.19, "0 to 1.5 eV": 1.3}, "shares_at_the_fermi_level_percent": {"La 5d": 68, "Ru 4d": 8, "La 4f": 7, "Ag 4d": 1, "the rest": 17}, "states_at_the_fermi_level_per_eV_per_atom_of_its_element": {"La 5d": 0.84, "La 4f": 0.083, "Ru 4d": 0.23, "Ag 4d": 0.032}}, "ground_state": {"method": "r²SCAN", "program": "our DFT code", "energy_above_hull_meV_per_atom": 19, "magnetic_order": "none"}, "notes_on_the_results": {"notes": ["Within 1.5 eV of the Fermi level the density of states, per eV and atom and averaged over about 0.1 eV, is highest (1.97) at the upper end of that range. Within 1.5 eV of the Fermi level it is lowest (0.48) at −1.10 eV."]}, "run_times": {"this_property": ["Our DFT code, r²SCAN single point with density of states (16 atoms, 5×5×5 k-mesh, 10×10×10 k-mesh for the density of states): 50 s on 16 vCPUs (AMD EPYC)."]}}